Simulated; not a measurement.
{"formula": "Fr2PbTe2", "space_group": "Ibam", "property": "orbital make-up of the electronic states", "method": {"name": "r²SCAN+rVV10, with Löwdin's projections of the states", "program": "our DFT code", "known_error": "In our tests on 61 crystals, our DFT code and VASP agreed within 0.05 eV on a centre and 1 point on a share nine times in ten, but another choice of orbitals often changes a share by 10 to 60% of itself, and typically moves a centre by 0.1 eV, or by 0.3 for an early metal's d and 0.7 for a metal's p."}, "notes": ["Our DFT code projects the states on free atoms' orbitals, made orthogonal by Löwdin's method, and our own script averages over energy, so counts and shares are approximate.", "A shell's centre is the mean energy of the middle 80% of its filled states, over all its element's atoms, and its marks are the means around their 10% and 90% points. Its count includes its share of the bonds, so a formally empty shell has one too.", "Energies are from the valence-band top, and states are counted down to −17 eV. A shell may have gaps between its marks, so its centre is a mean and needn't be a level. Weight in a distant band can pull a mark far out, and the centre too.", "The shares of the highest filled and the lowest empty state are means over any states that are degenerate with them. Those within 0.3 eV can differ, since a flatter band nearby can outweigh that state.", "The rest of the states lies in shells that aren't named, such as most elements' outer s, or in no orbital, as between the atoms. At the lowest empty state it is so large that the named shells are a poor description. Most metals' empty p shells aren't projected on, so their neighbours' counts and shares take in part of that weight.", "These states are calculated without spin–orbit coupling, which would split Pb 6p and Te 5p.", "The remaining notes are on the crystal's structure and ground state.", "Nearly all the compounds of Fr from which the hull is built are copies of like elements' compounds, so a missing competing phase is likelier than usual.", "Without spin–orbit coupling, the gap in r²SCAN+rVV10 of a compound of Pb, Bi or Po can be far wider than the real one, as it is in PbTe and Bi₂Te₃.", "With spin–orbit coupling a gap in r²SCAN+rVV10 is usually too narrow, so it needn't be nearer the real one than the gap without."], "values": {"filled_shells": {"Pb 6s": {"electrons_per_atom": 2.0, "centre_eV": -7.62, "lower_mark_eV": -10.8, "upper_mark_eV": -1.8}, "Pb 6p": {"electrons_per_atom": 1.9, "centre_eV": null, "lower_mark_eV": null, "upper_mark_eV": -1.8}, "Te 5s": {"electrons_per_atom": 1.8, "centre_eV": -10.15, "lower_mark_eV": -11.0, "upper_mark_eV": -7.8}, "Te 5p": {"electrons_per_atom": 4.9, "centre_eV": -1.47, "lower_mark_eV": -3.1, "upper_mark_eV": -0.4}}, "shares_within_0.3_eV_of_the_valence_band_top_percent": {"Te 5p": 78, "Pb 6s": 14, "Pb 6p": 1, "Te 5s": 1, "the rest": 7}, "shares_within_0.3_eV_of_the_conduction_band_bottom_percent": {"Pb 6p": 43, "Te 5p": 16, "Te 5s": 8, "the rest": 33}, "shares_of_the_highest_filled_state_percent": {"Te 5p": 80, "Pb 6s": 13, "Te 5s": 1, "the rest": 6}, "shares_of_the_lowest_empty_state_percent": {"Pb 6p": 38, "Te 5p": 14, "Te 5s": 7, "the rest": 40}}, "structure": {"cell": {"a": 8.258, "b": 15.878, "c": 7.843}, "sites": [["Fr", "8j", 0.1745, 0.3553, 0], ["Pb", "4a", 0, 0, 0.25], ["Te", "8j", 0.207, 0.1111, 0]], "relaxed_in": "r²SCAN+rVV10", "starting_structure": "a guess, made by putting other elements into another crystal's structure, with its cell estimated from like compounds, by learned potentials and a fit to DFT's volumes"}, "ground_state": {"method": "r²SCAN+rVV10", "program": "our DFT code", "energy_above_hull_meV_per_atom": 0, "magnetic_order": "none"}, "notes_on_the_results": {"notes": ["Part of Pb 6p lies far down, among the s bands, which pull its lower mark down to −10.0 eV, and can pull its centre too, which comes out at −3.12 eV, so neither is given as a value."]}, "run_times": {"this_property": ["Our DFT code, r²SCAN+rVV10 single point with density of states (10 atoms, 4×4×4 k-mesh, 8×8×8 k-mesh for the density of states): 62 s on 16 vCPUs (Intel Xeon)."]}}